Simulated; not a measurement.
{"formula": "Sc6Pt5In", "space_group": "Cmmm", "property": "Bader charges", "method": {"name": "r²SCAN, with Bader's analysis of the density", "program": "our DFT code", "known_error": "In our tests on over 100 crystals, our DFT code's and VASP's mean charges of an element differed by 0.01 e in the median, and by about 0.3 e at most, in perchlorates, where our DFT code's match a calculation with all the electrons."}, "notes": ["Sites are numbered by element in the order of the structure's list, and are given only where an element's atoms differ by 0.05 e or more.", "A Bader charge is not an oxidation state: in a salt it's usually smaller, and in an alloy it also counts how the atoms share the space.", "Our own script averages the atoms' charges, and gives any maximum of the density on a bond between two like atoms of a non-metal or metalloid to those atoms.", "Electrons between the atoms, as in an electride, count as an atom's unless the density has a maximum there.", "The values leave out spin–orbit coupling."], "structure": {"cell": {"a": 4.689, "b": 14.3, "c": 6.593}, "sites": [["Sc", "4k", 0, 0, 0.232], ["Sc", "8n", 0, 0.3268, 0.249], ["Pt", "2b", 0.5, 0, 0], ["Pt", "4i", 0, 0.1708, 0], ["Pt", "4j", 0, 0.1462, 0.5], ["In", "2c", 0.5, 0, 0.5]], "relaxed_in": "r²SCAN", "starting_structure": "a calculated one from the Alexandria database"}, "values": {"mean_charges_e": {"Sc": 1.64, "Pt": -1.86, "In": -0.54}, "charges_of_unlike_sites_e": {"Pt1": -1.92, "Pt2": -1.72, "Pt3": -1.97}, "mean_basin_volumes_Å3": {"Sc": 10.5, "Pt": 27.1, "In": 22.5}}, "ground_state": {"method": "r²SCAN", "program": "our DFT code", "energy_above_hull_meV_per_atom": 40, "magnetic_order": "none"}, "run_times": {"this_property": ["Our DFT code, r²SCAN single point with Bader charges (12 atoms, 384 k-points): 28 s on 4 vCPUs (AMD EPYC)."]}}